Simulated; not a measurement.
{"material": "Al0.67Sc0.33N with O on 6.25% of the anion sites and compensating vacancies on 2.08% of the cation sites, stress-free", "series": ["Wurtzites with 3 O on anion sites and 1 cation vacancy, in a cell of 48 formula units, stress-free: the host changes", "Al0.67Sc0.33N with 3n O on anion sites and n cation vacancies, in a cell of 48 formula units, stress-free: the number n changes"], "method": "Plane-wave PAW DFT in our DFT code, with static nuclei, in a neutral periodic cell of 48 formula units, Al31Sc16N45O3. Structures were searched with the learned potential PET-MAD, which also proposed the steps, and relaxed on r²SCAN+rVV10's forces at the k-point (¼, ¼, ¼). Values in r²SCAN, PBEsol and LDA are each relaxed again in that functional, on its own lattice, and HSE06's are single points on the r²SCAN+rVV10 structures. Energies, gaps and charges are taken on four k-points that include Γ, after a search for lower electronic states, which also tries spin in the main method, and in the others if the gap is narrow. A gap is between the last filled and the first empty level there, a defect's included. The smooth cutoff is centred at 570 eV, or 510 eV in HSE06. The cell's size and c/a are free, and it keeps its hexagonal shape. The cations are in one fixed quasi-random arrangement. Coordinations are Hoppe's effective ones, with their weighted bond lengths. The dopants' and vacancies' sites aren't searched again in the reversed state, so it can differ in energy. Uniform reversal is a climbing elastic band on which the columns of atoms along c are held in step. The atoms are otherwise free. A barrier is its top over the starting state. That top wasn't tested for a second unstable direction, so a lower way may lie beside it. The polarisation is half the charge that a reversal moves along c, by Berry phases. Those phases, and the images' and the reversed state's energies, are at (¼, ¼, ¼). The steepest slope is the field along c at which the band's own path would run downhill throughout. Nothing is relaxed in a field, so it only estimates the intrinsic coercive field. Real films switch by nuclei and moving walls, at lower fields. The free path holds no atoms, and its barrier depends on the cell's size. It was searched with PET-MAD, on which its way between the saddles rests. The other methods have only the saddle that is highest in the main one.", "known_errors": ["The checks against measurements give mean differences, for r²SCAN+rVV10 unless another method is named. Our marks were set beforehand. A value's is in brackets, and changes between compositions or stresses have to be within 50% of their size, with 80% going the right way.", "The polarisation, against the remanent one of AlScN, AlBN, AlYN, AlGdN, GaScN and ZnMgO films: 7% off on 15 values (mark 10%); the changes are 37% off; 6 of 6 go the right way. This met our marks.", "The steepest slope of a uniform reversal's energy against its polarisation, in stress-free cells, against alloy films' coercive fields: 4.0 times as large on 9 values (mark 50%). This missed our marks. In clamped AlScN it's 6 times. Films switch by nuclei and moving walls.", "That slope's relative changes, against those of coercive fields: the changes are 39% off; 12 of 14 go the right way. This met our marks.", "Barriers have no measured values. Other dopants weren't checked, nor the effects of vacancies.", "VASP's r²SCAN+rVV10 differs by 1% on 6 barriers (of 228 meV per formula unit on average).", "In undoped crystals, on 24 barriers (of 409 meV per formula unit on average), the differences from the RPA are 3% for r²SCAN+rVV10, 4% for r²SCAN, 8% for PBEsol, 4% for LDA and 2% for HSE06.", "The free path is searched twice, the second time harder, and the lower sound one is kept. ", "Our DFT code warns that the Berry phases' mesh is coarse, but 2×2×4 k-points changed 7 polarisations by 0.2% at most.", "Another quasi-random arrangement of the dopants changed 12 uniform barriers by 4% on average, and 19 meV per formula unit at most."], "starting_state": {"r²SCAN+rVV10": {"a_A": 3.263, "c_A": 4.998, "c_over_a": 1.532, "mean_u": 0.3974, "least_and_most_buckling_of_a_column_A": [0.04, 0.65], "volume_per_cation_site_A3": 23.03, "by_element": {"Al": {"coordination": 4.0, "bond_A": 1.9, "bader_charge_e": 2.5}, "Sc": {"coordination": 4.0, "bond_A": 2.073, "bader_charge_e": 1.89}, "N": {"coordination": 3.8, "bond_A": 1.943, "bader_charge_e": -2.29}, "O": {"coordination": 2.9, "bond_A": 1.899, "bader_charge_e": -1.58}}}, "gap_eV": {"r²SCAN+rVV10": 3.49, "HSE06": 4.38}}, "uniform_reversal": {"by the layered hexagonal structure": {"motion": "Each buckled layer flattens, and buckles the other way.", "barrier_meV_per_formula_unit": {"r²SCAN+rVV10": 91.8, "r²SCAN": 101.7, "PBEsol": 62.7, "LDA": 55.5, "HSE06": 92.3}, "polarisation_uC_per_cm2": {"r²SCAN+rVV10": 106.4, "r²SCAN": 107.1, "PBEsol": 104.7, "LDA": 105.0}, "steepest_slope_as_a_field_there_and_back_MV_per_cm": {"r²SCAN+rVV10": [13.2, 12.9], "r²SCAN": [14.5, 14.2], "PBEsol": [9.7, 9.5], "LDA": [8.9, 8.7]}, "reversed_state's_energy_meV_per_formula_unit": {"r²SCAN+rVV10": 8.7, "r²SCAN": 8.6, "PBEsol": 8.1, "LDA": 8.4}, "r²SCAN+rVV10": {"anions'_mean_travel_against_the_cations_A": 1.041, "effective_charge_of_an_anion_over_that_travel_e": -2.94, "images": {"charge_switched_uC_per_cm2": [0.0, 7.1, 17.2, 31.8, 52.4, 79.9, 111.3, 138.5, 164.4, 183.4, 196.9, 206.0, 212.8], "energy_meV_per_formula_unit": [0.0, 6.0, 23.8, 50.5, 76.5, 86.8, 86.4, 91.3, 79.8, 54.5, 30.0, 14.4, 8.7], "largest_force_left_eV_per_A": 0.03}}, "top": {"r²SCAN+rVV10": {"a_A": 3.404, "c_A": 4.377, "c_over_a": 1.286, "mean_u": 0.5291, "least_and_most_buckling_of_a_column_A": [-0.16, -0.03], "volume_per_cation_site_A3": 21.96, "by_element": {"Al": {"coordination": 4.2, "bond_A": 1.945, "bader_charge_e": 2.51}, "Sc": {"coordination": 4.7, "bond_A": 2.099, "bader_charge_e": 1.89}, "N": {"coordination": 4.2, "bond_A": 1.99, "bader_charge_e": -2.29}, "O": {"coordination": 3.2, "bond_A": 1.948, "bader_charge_e": -1.6}}}, "gap_eV": {"r²SCAN+rVV10": 2.21, "HSE06": 3.06}}}}, "lowest_free_path_found": {"search": "PET-MAD relaxed 10 paths, towards 1 reversed state. The one that was kept, by its r²SCAN+rVV10 top, began as the route by the layered hexagonal structure, taken by single columns. It has 20 high summits in PET-MAD, of which r²SCAN+rVV10 refined 2.", "barrier_meV_per_formula_unit": {"r²SCAN+rVV10": 62.4, "r²SCAN": 61.0, "PBEsol": 58.2, "LDA": 58.2, "HSE06": 60.3}, "r²SCAN+rVV10": {"barrier_eV_per_cell": 3.0, "barrier_over_the_lowest_uniform_one": 0.68, "columns_at_the_top": {"under a fifth of the way": 7, "on their way": 3, "over four fifths of the way": 14}}, "top": {"r²SCAN+rVV10": {"a_A": 3.285, "c_A": 4.962, "c_over_a": 1.511, "mean_u": 0.5287, "least_and_most_buckling_of_a_column_A": [-0.61, 0.64], "volume_per_cation_site_A3": 23.19, "by_element": {"Al": {"coordination": 3.9, "bond_A": 1.897, "bader_charge_e": 2.5}, "Sc": {"coordination": 4.0, "bond_A": 2.074, "bader_charge_e": 1.89}, "N": {"coordination": 3.7, "bond_A": 1.942, "bader_charge_e": -2.29}, "O": {"coordination": 2.8, "bond_A": 1.88, "bader_charge_e": -1.6}}}, "gap_eV": {"r²SCAN+rVV10": 3.26, "HSE06": 4.12}}}, "changes": {"from": "AlN with Sc on 33.3% of the cation sites, stress-free", "the barrier to uniform reversal by the layered hexagonal structure, in meV per formula unit": {"r²SCAN+rVV10": 10.0, "r²SCAN": 10.5, "PBEsol": 10.0, "LDA": 9.5, "HSE06": 12.0, "methods_agree_on_the_sign": "yes"}, "the barrier on the lowest free path found, in meV per formula unit": {"r²SCAN+rVV10": 2.4, "r²SCAN": 2.9, "HSE06": 3.4, "methods_agree_on_the_sign": "too close to tell"}, "the polarisation that reverses by the layered hexagonal structure, in μC/cm²": {"r²SCAN+rVV10": -4.1, "r²SCAN": -4.2, "PBEsol": -3.7, "LDA": -3.6, "methods_agree_on_the_sign": "yes"}}, "r²SCAN+rVV10_structure_at_the_top_by_the_layered_hexagonal_structure": {"cell_A": [[10.211, 0.0, 0.0], [0.0, 11.791, 0.0], [0.0, 0.0, 8.754]], "fractional_positions": {"Al": "0.9968 0.0094 0.9630; 0.1618 0.2507 0.9667; 0.9971 0.1626 0.2129; 0.9947 0.0079 0.4677; 0.1564 0.2508 0.4644; 0.9929 0.1652 0.7183; 0.9962 0.6705 0.2128; 0.1573 0.9240 0.2183; 0.9952 0.4982 0.4639; 0.9887 0.6710 0.7115; 0.1570 0.9217 0.7118; 0.3280 0.1660 0.2133; 0.5009 0.4135 0.2184; 0.5031 0.2477 0.4612; 0.3354 0.4952 0.9584; 0.5057 0.7443 0.9621; 0.5042 0.9167 0.2192; 0.5075 0.7521 0.4707; 0.5088 0.9157 0.7127; 0.8334 0.2494 0.9584; 0.6730 0.1631 0.2282; 0.6705 0.9982 0.4622; 0.8359 0.2476 0.4727; 0.6718 0.1627 0.7054; 0.8307 0.4169 0.7095; 0.6678 0.5009 0.9635; 0.8390 0.9215 0.2242; 0.6695 0.4975 0.4689; 0.8333 0.7526 0.4636; 0.6740 0.6692 0.7085; 0.8347 0.9201 0.7061", "Sc": "0.1667 0.4114 0.2219; 0.0066 0.4933 0.9563; 0.1617 0.7558 0.9673; 0.1562 0.7535 0.4673; 0.3324 0.9947 0.9697; 0.5061 0.2493 0.9799; 0.3352 0.0009 0.4665; 0.3301 0.1685 0.7209; 0.5140 0.4129 0.7208; 0.3369 0.6655 0.2194; 0.3264 0.4890 0.4831; 0.3380 0.6745 0.7187; 0.6717 0.0006 0.9716; 0.8310 0.4102 0.2194; 0.8305 0.7560 0.9667; 0.6674 0.6652 0.2255", "N": "0.9977 0.0051 0.2353; 0.1607 0.2334 0.2282; 0.9982 0.1679 0.4902; 0.1472 0.4091 0.4698; 0.9944 0.0030 0.7285; 0.9960 0.1719 0.9742; 0.1820 0.4090 0.9801; 0.9961 0.5124 0.2280; 0.1546 0.7589 0.2280; 0.9849 0.6592 0.4850; 0.1521 0.9281 0.4807; 0.1505 0.7582 0.7267; 0.9965 0.6643 0.9748; 0.1507 0.9288 0.9839; 0.3348 0.9994 0.2289; 0.5001 0.2455 0.2348; 0.3294 0.1812 0.4788; 0.5132 0.4077 0.4829; 0.3343 0.9873 0.7274; 0.5147 0.2387 0.7318; 0.3225 0.1708 0.9832; 0.5032 0.4257 0.9837; 0.3445 0.4918 0.2392; 0.5024 0.7605 0.2397; 0.3411 0.6716 0.4834; 0.5144 0.9131 0.4827; 0.5176 0.7553 0.7274; 0.3426 0.6605 0.9765; 0.5041 0.9015 0.9838; 0.6679 0.9987 0.2373; 0.8373 0.2365 0.2414; 0.6679 0.1636 0.4747; 0.8334 0.4138 0.4863; 0.6719 0.0010 0.7236; 0.8309 0.2499 0.7228; 0.6818 0.1707 0.9926; 0.8241 0.4092 0.9712; 0.6573 0.4916 0.2382; 0.8430 0.7595 0.2371; 0.6701 0.6652 0.4825; 0.8353 0.9193 0.4765; 0.6804 0.5087 0.7277; 0.8312 0.7578 0.7215; 0.6601 0.6595 0.9785; 0.8467 0.9264 0.9877", "O": "0.1492 0.2324 0.7390; 0.9714 0.5147 0.7229; 0.3466 0.5034 0.7359"}}, "run_times": ["one route's r²SCAN+rVV10 relaxations and elastic bands in our DFT code, with starts and steps from PET-MAD (95 atoms): 827 s on 8 vCPUs (AMD EPYC).", "a search for paths with PET-MAD, and its r²SCAN+rVV10 saddles in our DFT code, 2 runs (95 atoms): 2,869 to 5,229 s each on 16 vCPUs (AMD EPYC).", "r²SCAN+rVV10 single points in our DFT code, with a search for lower electronic states and Bader charges (95 atoms): 389 s on 16 vCPUs (AMD EPYC).", "the phases, bands and saddle relaxed again in r²SCAN, in our DFT code, with steps from PET-MAD (95 atoms): 645 s on 8 vCPUs (AMD EPYC).", "r²SCAN single points in our DFT code, with a search for lower electronic states (95 atoms): 195 s on 16 vCPUs (AMD EPYC).", "the phases, bands and saddle relaxed again in PBEsol, in our DFT code, with steps from PET-MAD (95 atoms): 529 s on 8 vCPUs (AMD EPYC).", "PBEsol single points in our DFT code, with a search for lower electronic states (95 atoms): 58 s on 16 vCPUs (AMD EPYC).", "the phases, bands and saddle relaxed again in LDA, in our DFT code, with steps from PET-MAD (95 atoms): 486 s on 8 vCPUs (AMD EPYC).", "LDA single points in our DFT code, with a search for lower electronic states (95 atoms): 48 s on 16 vCPUs (AMD EPYC).", "HSE06 single points in our DFT code, with a search for lower electronic states (95 atoms): 35 s on one H200.", "r²SCAN+rVV10 single points in our DFT code, with a search for lower electronic states and Berry phases (95 atoms): 352 s on 16 vCPUs (AMD EPYC).", "r²SCAN single points in our DFT code, with a search for lower electronic states and Berry phases (95 atoms): 335 s on 16 vCPUs (AMD EPYC).", "PBEsol single points in our DFT code, with a search for lower electronic states and Berry phases (95 atoms): 100 s on 16 vCPUs (AMD EPYC).", "LDA single points in our DFT code, with a search for lower electronic states and Berry phases (95 atoms): 42 s on 16 vCPUs (AMD EPYC)."]}